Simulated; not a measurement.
{"formula": "RhAuGa4", "space_group": "Imma", "property": "plasma frequency and Fermi velocity", "method": {"name": "r²SCAN", "program": "The DFT code and BoltzTraP2 26.3.1", "known_error": "In our tests on 28 metals, its plasma frequencies missed the measured ones by 13% in the median and were mostly too high, most of all in the magnets Fe and FeSn, at 1.7 and 2.6 times the measured."}, "notes": ["The sums over the Fermi surface are at 300 K, without spin–orbit coupling. The plasma frequency is Drude's, unscreened. All electrons are taken to have one mean free path λ, which isn't calculated. Correlations that make electrons heavier are left out."], "caution": "Some of these results are doubtful; see the notes after them.", "structure": {"cell": {"a": 5.881, "b": 6.218, "c": 11.623}, "sites": [["Rh", "4e", 0, 0.25, 0.1191], ["Au", "4e", 0, 0.25, 0.6323], ["Ga", "8f", 0.2387, 0, 0], ["Ga", "8g", 0.25, 0.0279, 0.25]], "relaxed_in": "r²SCAN", "starting_structure": "a calculated one from the Alexandria database"}, "values": {"plasma_frequency_eV": 6.22, "rms_fermi_velocity_1e5_m_per_s": 8.58, "resistivity_times_mean_free_path_1e-16_ohm_m2": 11.4, "lowest_plasma_frequency_eV": 5.81, "highest_plasma_frequency_eV": 6.47, "resistivity_times_mean_free_path_along_best_axis_1e-16_ohm_m2": 10.5, "resistivity_times_mean_free_path_along_worst_axis_1e-16_ohm_m2": 13.4}, "ground_state": {"method": "r²SCAN", "program": "dft", "energy_above_hull_meV_per_atom": 33, "magnetic_order": "none"}, "notes_on_the_results": {"notes": ["The plasma frequency is 6.47 eV along b, 6.36 along a and 5.81 along c, with a root mean square of 6.22. On their own k-mesh, these sums have 0.36 states per eV and atom at the Fermi level.", "The resistivity times λ is 10.5 × 10⁻¹⁶ Ω m² along b, 10.9 along a and 13.4 along c, with a harmonic mean of 11.4.", "A check of the slopes at some points suggests that the interpolation makes the plasma frequency about 3% too low.", "The remaining notes are on the crystal's structure and ground state.", "The crystal's relaxation began in space group C2/m with 12 atoms in the primitive cell, and ended within 0.03 Å of the higher symmetry of space group Imma."]}, "run_times": {"this_property": ["r²SCAN single point with band energies, 14 runs (12 atoms, 216 k-points): from 14 s (bands at 104 k-points) to 65 s (bands at 1,277 k-points) on 16 vCPUs (AMD EPYC), summing to 9.8 min.", "BoltzTraP2, band interpolation and Boltzmann transport, 4 runs (12 atoms): from 9 s (6 bands, 104 irreducible k-points) to 32 s (7 bands, 2,130 irreducible k-points) on 4 vCPUs (AMD EPYC), summing to 65 s.", "BoltzTraP2, band interpolation and Boltzmann transport (12 atoms, 7 bands, 6,388 irreducible k-points): 1.9 min on 32 vCPUs (AMD EPYC).", "Together these used 3.7 vCPU-hours."]}}